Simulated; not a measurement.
{"formula": "FeInGaF6", "space_group": "C2", "property": "infrared spectrum", "method": {"name": "r²SCAN+U (U = 2.5 eV on Fe), from the harmonic vibrations at Γ and the Born charges, with those charges from Berry phases, and with the electronic permittivity in HSE06", "program": "dft", "known_error": "In our tests of r²SCAN on 200 measured infrared and Raman lines of 41 crystals, half of the frequencies were within 1.6% and nine in ten within 7%, soft ones worst, but no intensity was compared with a measurement; none of those tests was on a magnet."}, "notes": ["In our tests HSE06's electronic permittivity was 5% below the measured one in MnO, and 7 to 25% below PBEsol+U's in four oxides.", "By symmetry, the optical modes are 11A + 13B, seen in both Raman and infrared spectra.", "Only a few kinds of bond are examined in naming a mode's motion, so it may also stretch others.", "The lines are at their harmonic, transverse frequencies. Stability away from Γ wasn't calculated. Intensities are areas, averaged over directions and for a mole of the formula as it's written. A relative one has the largest as 100. Brackets give the direction of the field that is absorbed. Only the main shares of the kinetic energy are given.", "The remaining notes are on the crystal's structure and ground state.", "The crystal's structure is within 0.1 Å of space group P312.", "In our tests on five chlorides and bromides, the gap in r²SCAN with a U was up to 1.5 eV too narrow. We have tested no fluoride, whose gap may be several eV too narrow.", "r²SCAN+U can choose the wrong magnetic order, or give one to a crystal that really has none.", "With a U, an order of the d orbitals can distort a crystal far more than it really does."], "caution": "Some of these results are doubtful; see the notes after them.", "values": {"infrared_active_lines": 24, "strongest_line_cm-1": 370, "its_intensity_km_per_mol": 379, "total_intensity_km_per_mol": 2202, "highest_polar_longitudinal_frequency_cm-1": 524, "lines": [{"frequency_cm-1": 33, "symmetry": "B (⊥ b)", "relative_intensity": 8, "raman_active": true, "kinetic_energy": "In 46%, F 40%"}, {"frequency_cm-1": 53, "symmetry": "A (∥ b)", "relative_intensity": 10, "raman_active": true, "kinetic_energy": "In 67%, F 18%"}, {"frequency_cm-1": 56, "symmetry": "B (⊥ b)", "relative_intensity": 29, "raman_active": true, "kinetic_energy": "In 66%, F 24%"}, {"frequency_cm-1": 76, "symmetry": "B (⊥ b)", "relative_intensity": 2, "raman_active": true, "kinetic_energy": "F 73%, In 21%"}, {"frequency_cm-1": 112, "symmetry": "B (⊥ b)", "relative_intensity": 1, "raman_active": true, "kinetic_energy": "F 51%, Fe 38%"}, {"frequency_cm-1": 116, "symmetry": "A (∥ b)", "relative_intensity": 0, "raman_active": true, "kinetic_energy": "F 99%"}, {"frequency_cm-1": 124, "symmetry": "B (⊥ b)", "relative_intensity": 0, "raman_active": true, "kinetic_energy": "F 95%"}, {"frequency_cm-1": 156, "symmetry": "B (⊥ b)", "relative_intensity": 3, "raman_active": true, "kinetic_energy": "F 56%, Ga 25%, Fe 19%"}, {"frequency_cm-1": 179, "symmetry": "A (∥ b)", "relative_intensity": 0, "raman_active": true, "kinetic_energy": "F 100%"}, {"frequency_cm-1": 200, "symmetry": "A (∥ b)", "relative_intensity": 15, "raman_active": true, "kinetic_energy": "F 87%"}, {"frequency_cm-1": 216, "symmetry": "B (⊥ b)", "relative_intensity": 30, "raman_active": true, "kinetic_energy": "F 66%, Fe 34%"}, {"frequency_cm-1": 260, "symmetry": "A (∥ b)", "relative_intensity": 15, "raman_active": true, "kinetic_energy": "F 47%, Fe 40%"}, {"frequency_cm-1": 272, "symmetry": "B (⊥ b)", "relative_intensity": 6, "raman_active": true, "kinetic_energy": "Ga 41%, F 38%, Fe 22%"}, {"frequency_cm-1": 275, "symmetry": "A (∥ b)", "relative_intensity": 20, "raman_active": true, "kinetic_energy": "F 64%, Ga 30%"}, {"frequency_cm-1": 329, "symmetry": "B (⊥ b)", "relative_intensity": 29, "raman_active": true, "kinetic_energy": "F 96%", "motion": "stretches Ga–F"}, {"frequency_cm-1": 342, "symmetry": "A (∥ b)", "relative_intensity": 3, "raman_active": true, "kinetic_energy": "F 98%", "motion": "stretches Ga–F"}, {"frequency_cm-1": 348, "symmetry": "B (⊥ b)", "relative_intensity": 83, "raman_active": true, "kinetic_energy": "F 73%, Fe 19%"}, {"frequency_cm-1": 360, "symmetry": "B (⊥ b)", "relative_intensity": 74, "raman_active": true, "kinetic_energy": "F 71%, Fe 20%"}, {"frequency_cm-1": 370, "symmetry": "A (∥ b)", "relative_intensity": 100, "raman_active": true, "kinetic_energy": "F 76%, Fe 18%"}, {"frequency_cm-1": 414, "symmetry": "A (∥ b)", "relative_intensity": 1, "raman_active": true, "kinetic_energy": "F 100%"}, {"frequency_cm-1": 447, "symmetry": "B (⊥ b)", "relative_intensity": 74, "raman_active": true, "kinetic_energy": "F 73%, Ga 26%", "motion": "stretches Ga–F"}, {"frequency_cm-1": 475, "symmetry": "B (⊥ b)", "relative_intensity": 39, "raman_active": true, "kinetic_energy": "F 80%, Ga 19%", "motion": "stretches Ga–F"}, {"frequency_cm-1": 478, "symmetry": "A (∥ b)", "relative_intensity": 36, "raman_active": true, "kinetic_energy": "F 80%, Ga 19%", "motion": "stretches Ga–F"}, {"frequency_cm-1": 510, "symmetry": "A (∥ b)", "relative_intensity": 0, "raman_active": true, "kinetic_energy": "F 100%", "motion": "stretches Ga–F"}]}, "structure": {"cell": {"a": 5.357, "b": 9.316, "c": 5.87, "beta": 90.08}, "sites": [["Fe", "2a", 0, 0, 0], ["In", "2b", 0, 0.6645, 0.5], ["Ga", "2a", 0, 0.3333, 0], ["F", "4c", 0.121, 0.1781, 0.8196], ["F", "4c", 0.1656, 0.47, 0.8154], ["F", "4c", 0.2027, 0.8473, 0.8228]], "relaxed_in": "r²SCAN+U (U = 2.5 eV on Fe)", "starting_structure": "a calculated one from the Alexandria database"}, "ground_state": {"method": "r²SCAN+U", "program": "dft", "energy_above_hull_meV_per_atom": 37, "magnetic_order": "ferromagnetic", "kind_of_order_is_decided_in_this_method": false}, "notes_on_the_results": {"notes": ["The second strongest line, at 348 cm⁻¹, is 83% as strong as the strongest, so a small error could make them change places.", "The Born charges, as means over directions and each element's atoms, are 2.25 for Fe, 1.75 for In, 3.09 for Ga and −1.18 for F. A line's dipole needn't follow from the mean Born charges, since their principal values run from 1.46 to 2.28 for In and from −1.68 to −0.64 for F.", "The remaining notes are on the crystal's structure and ground state.", "The crystal's relaxation began in space group P312 with 9 atoms in the primitive cell, and didn't keep that symmetry.", "The magnetic order is undecided, since the lowest states are too close to rank with confidence.", "The gap depends on the order: in r²SCAN+U and on the same k-points, another state, with opposed spins and no net moment, has a gap that is 0.06 eV wider."]}, "run_times": {"this_property": ["r²SCAN+U finite-difference Γ-point phonons with their ground state (9 atoms, 60 k-points, spin-polarised): 2.5 min on 16 vCPUs (AMD EPYC).", "r²SCAN+U single point with Berry-phase polarisation, 28 runs (9 atoms, 100 k-points, spin-polarised): 21 to 55 s each on 4 vCPUs (Intel Xeon), summing to 21 min.", "HSE06 single point (9 atoms, 3×3×3 k-mesh, spin-polarised): 2.1 min on 16 vCPUs (AMD EPYC).", "HSE06 DFPT permittivity and Born charges with their ground state (9 atoms, 3×3×3 k-mesh, further k-points of its own for the field's response, spin-polarised): 3.2 min on 16 vCPUs (AMD EPYC).", "Together these used 3.5 vCPU-hours."]}}